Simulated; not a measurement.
{"formula": "Sr2AgAl4Si3", "space_group": "P-4m2", "property": "electric field gradients and quadrupole couplings", "method": {"name": "r²SCAN", "program": "dft", "known_error": "In our tests on 74 crystals, 83 quadrupole couplings of various elements lay typically 10% from the measured ones, and within 25% four times in five, though small ones can be far off."}, "notes": ["The gradients are for atoms at rest. Vzz is the tensor's principal value of largest size. A coupling is the size of eQVzz/h, for the isotope's tabulated quadrupole moment Q (Stone, IAEA, INDC(NDS)-0833, 2021). A site's number counts its element's sites in the structure's order."], "caution": "Some of these results are doubtful; see the notes after them.", "values": {"sites": {"Sr": {"Vzz_1e21_V_per_m2": -1.69, "asymmetry": 0.98, "isotope": "87Sr", "quadrupole_coupling_size_MHz": 12.5, "highest_NQR_line_MHz": 1.91}, "Ag": {"Vzz_1e21_V_per_m2": -9.76, "asymmetry": 0.0}, "Al1": {"Vzz_1e21_V_per_m2": -1.38, "asymmetry": 0.0, "Vzz_axis": "along c", "isotope": "27Al", "quadrupole_coupling_size_MHz": 4.9, "highest_NQR_line_MHz": 1.47}, "Al2": {"Vzz_1e21_V_per_m2": -1.25, "asymmetry": 0.0, "Vzz_axis": "along c", "isotope": "27Al", "quadrupole_coupling_size_MHz": 4.41, "highest_NQR_line_MHz": 1.32}, "Al3": {"Vzz_1e21_V_per_m2": -1.43, "asymmetry": 0.27, "Vzz_axis": "at right angles to c", "isotope": "27Al", "quadrupole_coupling_size_MHz": 5.08, "highest_NQR_line_MHz": 1.5}, "Si1": {"Vzz_1e21_V_per_m2": -3.32, "asymmetry": 0.0}, "Si2": {"Vzz_1e21_V_per_m2": -0.62, "asymmetry": 0.1}}}, "structure": {"cell": {"a": 4.491, "c": 10.304}, "sites": [["Sr", "2g", 0, 0.5, 0.2448], ["Ag", "1a", 0, 0, 0], ["Al", "1c", 0.5, 0.5, 0.5], ["Al", "1d", 0, 0, 0.5], ["Al", "2g", 0, 0.5, 0.873], ["Si", "1b", 0.5, 0.5, 0], ["Si", "2g", 0, 0.5, 0.6247]], "relaxed_in": "r²SCAN", "starting_structure": "a calculated one from the Alexandria database"}, "ground_state": {"method": "r²SCAN", "program": "dft", "energy_above_hull_meV_per_atom": 101, "magnetic_order": "none"}, "notes_on_the_results": {"notes": ["By Löwdin's projections, Al1's p orbital along the axis of Vzz holds 0.75 electrons, and the two across it 0.60 each on average; Al2's p orbital along the axis of Vzz holds 0.73 electrons, and the two across it 0.61 each on average; Al3's p orbital along the axis of Vzz holds 0.92 electrons, and the two across it 0.68 each on average. These counts move charge from anions to cations, so they compare only between sites with like neighbours, and to about 0.03 electron. In our tests such counts followed large changes of a gradient, but not always those of about 10%.", "At Sr, Ag, Si1 and Si2, a coarser mesh of k-points may change the gradient by up to a quarter, or by 0.04 × 10²¹ V/m² where it is small.", "Where the asymmetry is near 1, Vzz's sign and axis say little."]}, "run_times": {"this_property": ["r²SCAN single point with electric field gradients, 2 runs (10 atoms): 7 s (968 k-points) and 13 s (1,960 k-points) on 16 vCPUs (AMD EPYC).", "r²SCAN single point (10 atoms, 432 k-points): 29 s on 4 vCPUs (Intel Xeon).", "Together these used 7.3 vCPU-minutes."]}}